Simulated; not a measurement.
{"step": "Ru(cyclo[C(CH2CH3)CCHCHCH])(EtCp)* → Ru(EtCp)* + cyclo[C(CH2CH3)CCHCHCH]*", "abbreviations": {"EtCp": "ethylcyclopentadienyl, C7H9"}, "face": "Ru(10-15)", "about": "Part of a network of reactions for the thermal atomic layer deposition of Ru on itself. The slab was cut from the crystal at rev-vdW-DF2's lattice (a = 2.711, c = 4.276 Å), and is 7.2 Å thick, with its lowest 50% of atoms held. It has narrow (0001) terraces, between steps of both close-packed sorts. In rev-vdW-DF2's tests of this slab with Cl, CO and an adatom, a finer k-mesh than the energies' moved an energy of adsorption by up to 0.01 eV (0.6%), a wider cell (where the site was the same) by 0.01 eV (0.6%), and more held layers by 0.13 eV (7.0%), where the percentages are of those energies' mean size.", "method": "Plane-wave PAW DFT in our DFT code. rev-vdW-DF2 made the structures and vibrations, from starts that learned potentials proposed, and r²SCAN+rVV10, optB88-vdW and RPBE are single points on those structures. optB88-vdW is close kin to rev-vdW-DF2, so their agreement shows little, and RPBE has no dispersion, so it binds large fragments too weakly. A star marks what is adsorbed. Each fragment is alone in its cell on a clean face, where a film that grows is crowded and rough. Energies are electronic, with no zero-point energy unless they say so. The slab is Ru100, with its lowest 50 atoms held, in a cell of 1.69 nm² by 25 Å, with a dipole correction. Its k-mesh is 2×2 shifted for structures and 2×2 shifted for energies, which are extrapolated from a Gaussian smearing of 0.2 eV. Each energy had a search for lower electronic states. rev-vdW-DF2's also tested for a magnet, and the other methods have spin only where it found one. Wavenumbers are with the slab held still, so by the reduced mass the stretch of a bond to one of its atoms is too low, by up to about half where that atom is much the lighter. Reactants and products are each at their lowest found, and apart, from runs that aren't among those timed here. Atoms count as bonded within 1.22 times the sum of their covalent radii plus 0.1 Å, and hollows of different stacking aren't told apart.", "search": "The learned potential PET-MAD began 32 scans, and refined the lowest, which it also tried at 24 other places. Another learned potential climbed from 32 copies of the lowest tops. DFT tried 3 of the lowest paths, and a lower one may exist. Moves between sites and conformers are taken to be faster than the step. One calculator jumped between all these structures, which is the likely cause of any warning on its trajectory's energy.", "known_errors": ["Against 15 barriers of small molecules on Ru, Rh, Ir and NiAl, derived from measurements (three are those of functionals that match molecular beams, one of them RPBE), the mean absolute error was 0.41 eV (46% of the mean size) in rev-vdW-DF2, 0.50 (55%) in r²SCAN+rVV10, 0.35 (39%) in optB88-vdW and 0.16 (18%) in RPBE. On average rev-vdW-DF2 put the 7 from the gas 0.56 eV (77%) too low, the 5 splittings on the surface 0.29 eV (31%) too low and the 3 recombinations 0.28 eV (22%) too high. In rev-vdW-DF2, 29 differences between them of over 0.2 eV (0.87 on average) were 58% off, and 86% had the right sign. So rev-vdW-DF2 missed our pass mark (0.2 eV and 25%, with differences under 50% off and 85% right in sign). RPBE met it. Trends between faces are barely tested. No measured case had a halogen, a precursor or a large ligand, or was on Mo or a silicide.", "In all 26 whole reactions that were checked against tabulated enthalpies (of metal halides, carbonyls and RuO₄), all four methods put the way from the gaseous precursor to the film too far uphill, by a mean 1.6 to 1.9 eV a molecule (47% to 57% of the mean size). Their spread doesn't show this error, and how it's shared among the steps is unknown.", "A random 162 steps were searched again on PET-MAD alone, about three times as hard and from another seed. In rev-vdW-DF2 its top was over 0.1 eV lower (about 14% of a typical barrier) in 24, and that much higher in 11. Only 10 of the lower ones were converged saddles that lead to the products, and those were at most 0.5 eV lower.", "As a test of the program alone, VASP made r²SCAN+rVV10 single points on the same structures for 1099 steps of smaller fragments without spin. Its barriers differed from our DFT code's by a mean 0.004 eV (0.6% of their mean size), and by at most 0.03."], "outcome": "The top is a saddle that was converged on DFT's forces, with a negative curvature along its mode. DFT relaxations from its two sides gave the structures before and after it. Those could stop at 0.05 eV/Å, so either may be a shelf and no true minimum.", "top_above_the_reactants_eV": {"rev-vdW-DF2": 1.07, "r²SCAN+rVV10": 1.05, "optB88-vdW": 1.09, "RPBE": 1.05, "range": "0.04 eV, 4% of their mean size (0.04 eV without RPBE)"}, "reaction_energy_eV": {"rev-vdW-DF2": -0.32, "r²SCAN+rVV10": -0.54, "optB88-vdW": -0.23, "RPBE": -0.02, "range": "0.52 eV, 187% of their mean size (0.31 eV without RPBE)", "signs": "too near zero to tell"}, "rates": {"about": "By transition-state theory, at kT/h over the highest in free energy of the top and the two sides, with no tunnelling, diffusion or count of equivalent paths. Where two fragments meet, a constant is per site, and is to be multiplied by both coverages. The adsorbate's atoms vibrate harmonically on a rigid slab, with imaginary modes and those under 50 cm⁻¹ raised to that, which understates the entropy of what is loosely bound.", "°C": [200, 300, 400], "forward": {"rev-vdW-DF2_zero_point_change_to_the_top_eV": 0.0, "rev-vdW-DF2_prefactor_over_the_top_at_300_°C_per_s": "2.5e+12", "log10_rate_constant_per_s": {"rev-vdW-DF2": [1.0, 3.0, 4.4], "r²SCAN+rVV10": [1.2, 3.1, 4.5], "optB88-vdW": [0.8, 2.8, 4.2], "RPBE": [1.2, 3.1, 4.5], "range": [0.4, 0.3, 0.3], "range_without_RPBE": [0.4, 0.3, 0.3]}}, "backward": {"rev-vdW-DF2_zero_point_change_to_the_top_eV": 0.04, "rev-vdW-DF2_prefactor_over_the_top_at_300_°C_per_s": "1.2e+13", "log10_rate_constant_per_s": {"rev-vdW-DF2": [-2.2, 0.5, 2.3], "r²SCAN+rVV10": [-4.4, -1.3, 0.8], "optB88-vdW": [-1.5, 1.1, 2.9], "RPBE": [1.2, 3.3, 4.8], "range": [5.6, 4.6, 4.0], "range_without_RPBE": [2.9, 2.4, 2.1]}}}, "in_rev-vdW-DF2": {"apart": {"Ru(cyclo[C(CH2CH3)CCHCHCH])(EtCp)*": "Ru to 5 Ru; C to 1 Ru (×9)", "Ru(EtCp)*": "Ru to 5 Ru; C to 1 Ru (×4)", "cyclo[C(CH2CH3)CCHCHCH]*": "C to 2 Ru (×2); C to 3 Ru; C to 1 Ru (×2)"}, "along_the_path": {"before": {"eV_against_the_top_on_the_structures_mesh": -0.12, "parting_Ru1–C26_Å": 2.21, "bonded": "Ru to 5 Ru; C to 1 Ru (×5); C to 2 Ru (×2)"}, "top": {"eV_against_the_top_on_the_structures_mesh": 0.0, "parting_Ru1–C26_Å": 2.6, "bonded": "Ru to 5 Ru; C to 1 Ru (×6); C to 2 Ru"}, "after": {"eV_against_the_top_on_the_structures_mesh": -0.06, "parting_Ru1–C26_Å": 3.0, "bonded": "Ru to 5 Ru; C to 1 Ru (×6); C to 3 Ru"}}, "at_the_top": {"bonds_to_the_slab_Å": {"Ru1–Ru(s)": [2.65, 2.65, 2.7, 2.75, 2.77], "C16–Ru(s)": [2.34], "C18–Ru(s)": [2.51], "C25–Ru(s)": [2.1], "C26–Ru(s)": [2.18, 2.37], "C27–Ru(s)": [2.12], "C29–Ru(s)": [2.36], "C31–Ru(s)": [2.4]}, "own_bonds_Å": {"C2–C6": 1.52, "Ru1–C9": 2.29, "C6–C9": 1.5, "Ru1–C10": 2.29, "C9–C10": 1.42, "Ru1–C12": 2.27, "C10–C12": 1.44, "Ru1–C14": 2.26, "C12–C14": 1.42, "Ru1–C16": 2.24, "C9–C16": 1.46, "C14–C16": 1.45, "C18–C22": 1.52, "C22–C25": 1.52, "C25–C26": 1.52, "C26–C27": 1.48, "C27–C29": 1.47, "C25–C31": 1.48, "C29–C31": 1.43}, "bader_charge_e": -0.56, "bader_charges_e": {"Ru1": 0.32, "C2": 0.03, "C6": 0.04, "C9": -0.08, "C10": -0.09, "C12": -0.09, "C14": -0.08, "C16": -0.2, "C18": -0.06, "C22": 0.07, "C25": -0.13, "C26": -0.32, "C27": -0.14, "C29": -0.13, "C31": -0.15}, "work_function_eV": {"clean": 4.87, "with_it": 3.8}, "d_band_centre_of_the_bonded_atoms_when_clean_eV": -1.43, "largest_move_of_a_slab_atom_Å": 0.15, "wavenumbers_cm-1": "76i 49 59 88 90 94 105 117 126 153 164 172 207 217 236 238 272 280 295 328 346 364 385 417 429 536 543 544 605 616 679 714 741 752 758 771 786 789 795 810 834 837 861 891 919 936 960 973 988 1004 1008 1024 1045 1048 1048 1052 1112 1139 1143 1208 1213 1221 1248 1262 1281 1289 1313 1318 1338 1353 1362 1374 1411 1414 1425 1437 1443 1445 1486 2645 2652 2720 2792 2885 2899 2920 2949 2976 2986 3017 3069 3073 3095 3125 3138 3188", "structure_Å": "Ru1 0.00 0.00 0.82; C2 0.57 3.34 3.29; H3 -0.26 3.42 2.57; H4 0.15 3.08 4.27; H5 1.03 4.33 3.37; C6 1.60 2.31 2.82; H7 2.44 2.26 3.55; H8 2.10 2.68 1.89; C9 1.07 0.92 2.63; C10 -0.17 0.40 3.07; H11 -0.98 0.97 3.51; C12 -0.19 -1.02 2.84; H13 -1.00 -1.70 3.09; C14 1.05 -1.40 2.25; H15 1.35 -2.40 1.97; C16 1.84 -0.20 2.09; H17 2.95 -0.19 1.96; C18 -3.20 -2.92 2.48; H19 -4.04 -3.50 2.03; H20 -2.30 -2.86 1.80; H21 -2.85 -3.53 3.33; C22 -3.67 -1.53 2.90; H23 -3.03 -1.14 3.71; H24 -4.68 -1.62 3.34; C25 -3.75 -0.47 1.81; C26 -2.58 0.17 1.10; C27 -2.80 1.63 1.22; H28 -2.00 2.37 1.28; C29 -4.15 1.88 1.75; H30 -4.45 2.82 2.22; C31 -4.74 0.61 2.04; H32 -5.59 0.47 2.70; Ru(s) -0.70 1.22 -1.48; Ru(s) 0.59 -1.20 -1.47; Ru(s) -1.98 -1.00 -0.64; Ru(s) 1.25 2.28 -0.13; Ru(s) 2.58 -0.06 -0.12; Ru(s) -3.25 -3.31 0.01; Ru(s) -4.61 -0.92 -0.04; Ru(s) -3.32 1.36 -0.82; Ru(s) -5.77 1.53 0.07"}}, "notes": ["Whatever has over nine atoms other than H is in a wider cell than the rest. Each energy is taken against its own cell's clean slab."], "doubts": ["Some of these results are doubtful; see the notes after them."], "notes_on_the_results": {"doubts": ["Ru(cyclo[C(CH2CH3)CCHCHCH])(EtCp)* has a ring that lies on the slab, and holds its Ru by only one carbon, so it's well on the way to splitting.", "Ru(EtCp)* has a ring that lies on the slab, and holds its Ru by only one carbon, so it's well on the way to splitting."]}, "run_times": ["a search for a fragment's poses with the learned potential PET-MAD (132 atoms): 4,238 s on 16 vCPUs (Intel Xeon).", "a search for a step's saddles with the learned potential PET-MAD (132 atoms): 1,118 s on 16 vCPUs (Intel Xeon).", "rev-vdW-DF2 search for a saddle and its ends in our DFT code, with the learned potential PET-MAD choosing the steps, 2 runs (132 atoms): 1,599 to 2,621 s each on 16 vCPUs (Intel Xeon).", "rev-vdW-DF2 relaxation of a slab in our DFT code (100 atoms): 60 s on 16 vCPUs (AMD EPYC).", "rev-vdW-DF2 single point on a slab in our DFT code, with a search for lower electronic states, 3 runs (100 to 132 atoms): 44 to 722 s each on 16 vCPUs (AMD EPYC).", "r²SCAN+rVV10 single point on a slab in our DFT code, with a search for lower electronic states, 2 runs (100 to 132 atoms): 226 to 311 s each on 16 vCPUs (AMD EPYC).", "optB88-vdW single point on a slab in our DFT code, with a search for lower electronic states, 2 runs (100 to 132 atoms): 54 to 147 s each on 16 vCPUs (AMD EPYC, Intel Xeon).", "RPBE single point on a slab in our DFT code, with a search for lower electronic states, 2 runs (100 to 132 atoms): 59 to 124 s each on 16 vCPUs (Intel Xeon).", "searches for saddles and their ends with a learned potential, and not DFT (132 atoms): 44 s on one shared H100.", "rev-vdW-DF2 force constants of an adsorbate by finite differences in our DFT code, 6 runs (132 atoms): 1,397 to 4,727 s each on 16 vCPUs (AMD EPYC, Intel Xeon)."]}